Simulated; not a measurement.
{"formula": "FeGa2S4", "space_group": "I-4", "property": "Bader charges", "method": {"name": "r²SCAN, with Bader's analysis of the density", "program": "our DFT code", "known_error": "In our tests on over 100 crystals, our DFT code's and VASP's mean charges of an element differed by 0.01 e in the median, and by about 0.3 e at most, in perchlorates, where our DFT code's match a calculation with all the electrons."}, "notes": ["A Bader charge is not an oxidation state: in a salt it's usually smaller, and in an alloy it also counts how the atoms share the space.", "Our own script averages the atoms' charges, and gives any maximum of the density on a bond between two like atoms of a non-metal or metalloid to those atoms.", "The remaining notes are on the crystal's structure and ground state.", "r²SCAN can choose the wrong magnetic order, or give one to a crystal that really has none."], "caution": "The crystal's structure or ground state is in some doubt; see the notes after the results.", "values": {"mean_charges_e": {"Fe": 1.09, "Ga": 1.31, "S": -0.93}, "mean_basin_volumes_Å3": {"Fe": 13.4, "Ga": 12.5, "S": 27.5}}, "structure": {"cell": {"a": 5.389, "c": 10.209}, "sites": [["Fe", "2a", 0, 0, 0], ["Ga", "2b", 0, 0, 0.5], ["Ga", "2c", 0, 0.5, 0.25], ["S", "8g", 0.252, 0.2553, 0.8716]], "relaxed_in": "r²SCAN", "starting_structure": "a calculated one from the Alexandria database"}, "ground_state": {"method": "r²SCAN", "program": "our DFT code", "energy_above_hull_meV_per_atom": 9, "magnetic_order": "antiferromagnetic"}, "notes_on_the_results": {"notes": ["The remaining notes are on the crystal's structure and ground state.", "The crystal lies 9 meV per atom above another structure of this formula, one from our own calculations in space group P-42m.", "Without a U, the gap in r²SCAN of a compound with moments on an open d shell can be several times too narrow."]}, "run_times": {"this_property": ["Our DFT code, r²SCAN single point with Bader charges (14 atoms, 128 k-points, spin-polarised): 29 s on 16 vCPUs (AMD EPYC)."]}}